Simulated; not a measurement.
{"formula": "Pd", "space_group": "P6_3/mmc", "property": "magnetocrystalline anisotropy and orbital moments", "method": {"name": "r²SCAN with spin–orbit coupling, in the projected form, by second variation, summed by tetrahedra", "program": "dft", "known_error": "On 20 ferromagnetic metals in our tests, given their measured structures and orders, it had the measured easy direction for 16 and the anisotropy constant within a factor of two for 10, but another order can reverse its sign. r²SCAN has no unique form for spins that can tilt. On 60 random magnets with small cells, in the DFT code but with smearing, older PAW data and coarser k-meshes, the spin–orbit part in its multicollinear form, which we trust less, differed from the projected form's by a median of 21%, and had the other sign for 6. In the projected form, second variation came within 10% of self-consistent runs for 56 of the 58 of those that had both."}, "notes": ["The anisotropy is for 0 K, and includes the dipolar energy. We haven't tested the orbital moments against measurements."], "caution": "The crystal's structure or ground state is in some doubt; see the notes after the results.", "values": {"anisotropy_constant_MJ_per_m3": -3.8, "anisotropy_energy_meV_per_magnetic_atom": -0.36, "easy_plane_at_right_angles_to": "c", "direction_is_clear_of_the_k_point_error": true, "field_that_turns_it_out_of_the_plane_T": 29, "spin_magnetisation_T": 0.34, "orbital_moments_μB": {"spins along c": {"Pd": 0.061}, "spins along a": {"Pd": 0.062}}}, "structure": {"cell": {"a": 2.749, "c": 4.594}, "sites": [["Pd", "2c", "1/3", "2/3", 0.25]], "relaxed_in": "r²SCAN", "starting_structure": "a calculated one from the Alexandria database"}, "ground_state": {"method": "r²SCAN", "program": "dft", "energy_above_hull_meV_per_atom": 33, "magnetic_order": "ferromagnetic"}, "notes_on_the_results": {"notes": ["Spin–orbit coupling is added to the collinear state by second variation. In r²SCAN the spin moments within atomic spheres are Pd 0.45 μB.", "The spins lie in the plane at right angles to c. Along c they cost 0.357 meV per magnetic atom more, so K = −3.80 MJ/m³, to within about 0.31 from the k-points and how they are summed.", "In meV per magnetic atom, the energy along a less that along c is made of −0.299 from spin–orbit coupling in second variation with smearing, −0.057 from removing the smearing and +0.000 from the dipolar fields between the atoms (without a sample's shape). Half the change in each element's spin–orbit energy is Pd −0.309. That would add up to the first part if second order were exact.", "Orbital moments are means over a site's atoms, projected on orthogonalised (Löwdin) atomic orbitals, in second variation, and positive where parallel to the atom's spin.", "As a magnet it has no easy axis, and so no magnetic hardness.", "The dipolar part is summed over the spin density of the run without spin–orbit coupling. It leaves out each atom's field on itself, taking an atom to be all the points that lie nearest to it.", "In its projected form, r²SCAN sees the spin density only along the direction that is being tested, so a tilt of the spins away from that direction has no exchange field.", "The finest k-mesh has 42,336 points. The directions' energies are summed on it by tetrahedra, which have no smearing but converge more slowly with the k-mesh. The density, the spin and orbital moments and the elements' shares have a Gaussian smearing of 0.1 eV. The PAW data and the cutoff, of 429 eV, are the defaults of the DFT code.", "The remaining notes are on the crystal's structure and ground state.", "Another structure of this formula, a measured one (COD 9008478) in space group Fm-3m, lies 33 meV per atom below the crystal.", "DFT often gives a metal weak moments that the real one lacks, so this one's may not be real."]}, "run_times": {"this_property": ["r²SCAN single point (2 atoms, 1,568 k-points, spin-polarised): 6 s on 4 vCPUs (Intel Xeon).", "NumPy and SciPy, dipolar sum over the spin density: 1 s on 4 vCPUs (Intel Xeon).", "r²SCAN single point with force-theorem magnetic anisotropy, continued from the converged state, 2 runs (2 atoms, 1,568 k-points, spin-polarised): 36 s (12,544-point k-mesh for the non-self-consistent bands) and 52 s (42,336-point k-mesh for the non-self-consistent bands) on 4 vCPUs (Intel Xeon).", "Together these used 6.3 vCPU-minutes."]}}